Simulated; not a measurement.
{"material": "amorphous Al₉₄Y₆ oxide", "family": "amorphous high-κ oxides", "design": {"base": "Al", "second": "Y", "second_percent": 6, "third": null, "third_percent": 0, "fourth": null, "fourth_percent": 0, "nitrogen": 0}, "nominal_atomic_percent": {"Al": 37.6, "O": 60.0, "Y": 2.4}, "method": "One cell of this glass, which learned potentials quenched from the melt and DFT then relaxed. One cell's values scatter about the glass's. Springs kept the hot anions from pairing. So fast a quench leaves more disorder than a real glass has, and the composition may really crystallise or unmix. VASP then calculated the cells in r²SCAN+rVV10 at one k-point, without spin. A cell counts as relaxed if no force is over 0.15 eV/Å. A learned potential proposes how the ions follow a strain or a field, and directions in which it slides are pinned. That can leave one cell's modulus a fifth too high. The moduli are Voigt's averages, an upper bound. Neighbours are counted within 1.32 times the cation's usual distance to its three nearest anions, and their means are over the cations. The mean bond length averages each kind of bond's median. The formation energy is from the elements' crystals and molecules, whose runs had their own cutoff and k-meshes, with no correction. The electrons' responses are plain r²SCAN's. The spectrum is of independent electrons on a finer mesh, with the empty bands raised by HSE06's shift. Tauc's line is fitted where α is 30,000 to 200,000 per cm, and no gap is given where it ends well below the cells' lowest transitions. The index is at 633 nm, from ε∞ in a finite field, with that spectrum's dispersion.", "check_against_measurements": {"summary": "Against measurements on dense films and bulk glasses of oxides and oxynitrides, this method's mean error, and its root-mean-square error in a change, were: density 1% low and 5% (45 cases); Young's modulus 18% low and 21% (29 cases); index 1% high and 3% (34 cases); dielectric constant κ 3% low and 37% (76 cases); Tauc gap 13% low and 23% (31 cases, and 1 with no value). Over amorphous materials of all sorts, they were 1% high and 2% for 50 bond lengths, and 1% high and 13% for 53 coordination numbers. No formation energy or thermal conductivity was compared.", "properties": {"density": {"bar": "met", "least_change_taken_as_resolved": "12%"}, "Young's modulus": {"bar": "missed, with an error in a change of 21% (23% among films), against a bar of 11% and 64% for predicting no change", "least_change_taken_as_resolved": "26%"}, "refractive index": {"bar": "missed, with an error in a change of 4.1% among films, against a bar of 3.5% and 19% for predicting no change", "least_change_taken_as_resolved": "7%"}, "dielectric constant κ": {"bar": "missed, with an error in a change of 37% (45% among films), against a bar of 15% and 90% for predicting no change", "least_change_taken_as_resolved": "57%"}, "Tauc gap": {"bar": "missed, with an error in a change of 23%, against a bar of 9% and 39% for predicting no change", "least_change_taken_as_resolved": "26%"}, "mean bond length": {"bar": "missed, with an error in a change of 2.7% among films, against a bar of 2% and 22% for predicting no change", "least_change_taken_as_resolved": "4%"}, "mean coordination number": {"bar": "missed, with an error in a change of 13% (15% among films), against a bar of 10% and 69% for predicting no change", "least_change_taken_as_resolved": "17%"}}}, "atoms_in_the_cell": {"Al": 37, "O": 60, "Y": 3}, "density_g_per_cm3": 3.277, "youngs_modulus_gpa": 138.057, "mean_coordination": 4.6, "mean_bond_length_angstrom": 1.847, "formation_energy_ev_per_atom": -3.269, "static_dielectric_constant": 9.41, "refractive_index": 1.69, "tauc_gap_ev": 5.597, "bulk_modulus_gpa": 112.67, "shear_modulus_gpa": 53.272, "electronic_dielectric_constant": 2.812, "hse06_gap_between_levels_at_gamma_ev": 4.936, "failures": [], "structure_from_the_learned_potential": {"cubic_cell_side_angstrom": 10.412, "positions_angstrom": {"Al": [[3.571, 9.979, 8.541], [2.431, 8.732, 3.367], [8.667, 0.057, 4.265], [10.085, 5.094, 1.41], [7.66, 2.912, 6.281], [6.82, 0.349, 6.375], [4.709, 6.355, 10.328], [8.878, 6.968, 7.415], [1.89, 5.773, 3.353], [9.933, 8.016, 2.423], [2.287, 2.579, 8.332], [1.321, 9.106, 9.384], [2.894, 4.22, 5.856], [9.551, 5.219, 4.872], [5.574, 9.684, 4.091], [3.982, 1.465, 6.048], [9.127, 10.295, 0.211], [6.17, 6.085, 7.001], [4.688, 7.124, 3.019], [6.123, 4.787, 1.418], [3.708, 3.125, 0.609], [9.69, 2.777, 3.528], [3.337, 5.688, 8.229], [6.885, 9.817, 9.232], [2.442, 2.566, 3.472], [0.427, 0.592, 2.237], [6.698, 2.232, 0.291], [7.586, 7.731, 4.745], [6.341, 5.048, 4.458], [6.794, 2.146, 3.286], [8.062, 7.025, 0.068], [9.583, 10.047, 7.577], [2.074, 6.95, 0.78], [8.488, 4.306, 8.854], [0.019, 2.576, 6.87], [0.41, 2.621, 10.234], [1.236, 0.286, 5.198]], "O": [[1.667, 3.206, 6.658], [3.361, 3.971, 8.497], [2.997, 6.446, 9.708], [6.671, 3.145, 1.823], [5.564, 5.458, 2.929], [3.969, 7.22, 1.331], [0.589, 2.198, 8.57], [7.058, 4.54, 7.206], [9.425, 4.363, 2.855], [7.917, 5.922, 4.532], [8.912, 3.077, 7.629], [0.844, 7.71, 10.224], [4.967, 1.999, 10.321], [9.028, 8.442, 3.902], [3.611, 2.382, 2.202], [9.882, 8.385, 7.127], [2.616, 1.38, 4.847], [6.089, 7.92, 3.778], [0.513, 6.178, 4.328], [9.828, 4.13, 10.31], [9.849, 5.824, 6.565], [6.381, 1.88, 7.172], [7.116, 3.639, 9.756], [2.694, 10.058, 10.092], [5.257, 5.761, 5.594], [2.183, 2.716, 10.307], [5.11, 6.059, 8.449], [5.087, 0.125, 5.676], [10.38, 0.371, 4.011], [3.123, 6.941, 3.844], [4.619, 4.614, 0.49], [5.216, 9.574, 8.977], [4.14, 9.16, 3.126], [9.202, 6.679, 1.401], [6.493, 6.307, 0.507], [3.385, 1.2, 7.747], [0.197, 0.717, 6.57], [8.173, 1.264, 5.606], [1.454, 5.391, 1.619], [0.84, 2.345, 2.814], [5.844, 0.699, 3.025], [1.297, 7.772, 2.369], [8.44, 1.534, 3.107], [2.664, 5.803, 6.657], [4.296, 3.179, 6.064], [9.689, 3.388, 5.223], [7.333, 7.372, 6.637], [2.296, 8.884, 7.866], [2.033, 10.313, 2.417], [8.5, 6.154, 8.973], [1.835, 9.089, 4.991], [10.093, 1.364, 0.76], [7.79, 10.076, 7.735], [7.506, 0.731, 10.326], [7.242, 9.588, 5.011], [7.935, 8.722, 10.143], [10.196, 10.03, 9.212], [6.817, 3.334, 4.62], [9.741, 9.599, 1.693], [2.491, 4.227, 4.112]], "Y": [[1.231, 7.385, 6.196], [3.932, 0.25, 1.458], [5.407, 3.372, 8.247]]}}, "structure_relaxed_by_dft": {"cubic_cell_side_angstrom": 10.408, "positions_angstrom": {"Al": [[3.567, 9.966, 8.531], [2.431, 8.73, 3.355], [8.664, 0.05, 4.262], [10.082, 5.088, 1.413], [7.669, 2.909, 6.273], [6.819, 0.346, 6.374], [4.707, 6.358, 10.325], [8.883, 6.968, 7.409], [1.892, 5.77, 3.354], [9.931, 8.005, 2.43], [2.284, 2.574, 8.334], [1.316, 9.1, 9.375], [2.892, 4.217, 5.857], [9.543, 5.212, 4.852], [5.571, 9.678, 4.09], [3.978, 1.459, 6.042], [9.123, 10.288, 0.216], [6.172, 6.091, 7.009], [4.683, 7.126, 3.019], [6.118, 4.79, 1.43], [3.71, 3.129, 0.6], [9.685, 2.768, 3.528], [3.333, 5.684, 8.233], [6.881, 9.817, 9.233], [2.444, 2.568, 3.464], [0.425, 0.587, 2.234], [6.705, 2.238, 0.289], [7.582, 7.728, 4.747], [6.326, 5.048, 4.466], [6.79, 2.149, 3.283], [8.063, 7.023, 0.072], [9.581, 10.048, 7.57], [2.067, 6.952, 0.776], [8.479, 4.313, 8.83], [0.021, 2.576, 6.871], [0.412, 2.62, 10.237], [1.234, 0.289, 5.192]], "O": [[1.667, 3.203, 6.658], [3.361, 3.965, 8.508], [2.991, 6.436, 9.713], [6.666, 3.148, 1.824], [5.545, 5.455, 2.939], [3.969, 7.222, 1.333], [0.586, 2.203, 8.572], [7.066, 4.547, 7.211], [9.437, 4.368, 2.873], [7.904, 5.918, 4.527], [8.91, 3.074, 7.623], [0.832, 7.701, 10.209], [4.973, 2.004, 10.311], [9.025, 8.444, 3.908], [3.616, 2.389, 2.198], [9.883, 8.385, 7.117], [2.614, 1.382, 4.838], [6.083, 7.914, 3.779], [0.509, 6.179, 4.315], [9.823, 4.131, 10.311], [9.839, 5.819, 6.55], [6.38, 1.879, 7.159], [7.12, 3.642, 9.749], [2.694, 10.043, 10.083], [5.25, 5.761, 5.611], [2.185, 2.704, 10.306], [5.109, 6.064, 8.455], [5.081, 0.118, 5.675], [10.374, 0.381, 4.007], [3.12, 6.941, 3.844], [4.62, 4.619, 0.499], [5.213, 9.572, 8.963], [4.142, 9.157, 3.12], [9.199, 6.673, 1.408], [6.497, 6.301, 0.512], [3.378, 1.192, 7.741], [0.2, 0.718, 6.567], [8.174, 1.257, 5.602], [1.456, 5.388, 1.623], [0.84, 2.346, 2.811], [5.846, 0.696, 3.023], [1.297, 7.768, 2.359], [8.435, 1.534, 3.101], [2.649, 5.79, 6.665], [4.292, 3.173, 6.063], [9.682, 3.382, 5.223], [7.337, 7.372, 6.632], [2.294, 8.874, 7.858], [2.033, 10.305, 2.409], [8.5, 6.16, 8.968], [1.827, 9.089, 4.975], [10.093, 1.357, 0.76], [7.788, 10.072, 7.735], [7.507, 0.735, 10.323], [7.233, 9.582, 5.009], [7.928, 8.724, 10.152], [10.191, 10.025, 9.207], [6.819, 3.336, 4.62], [9.738, 9.587, 1.697], [2.491, 4.227, 4.112]], "Y": [[1.245, 7.383, 6.184], [3.933, 0.254, 1.449], [5.409, 3.372, 8.236]]}}, "run_times": ["melt and quench on the learned potential PET-MAD-S 1.6 (with VASP's single points, to correct its pressure), 6 runs (100 atoms): 6,319 to 8,165 s each on 4 vCPUs (AMD EPYC).", "r²SCAN+rVV10 relaxation in VASP, 6 runs (100 atoms): 218 to 475 s each on 16 vCPUs (AMD EPYC).", "r²SCAN response to a field in VASP, 4 runs (100 atoms): 601 to 1,425 s each on 16 vCPUs (AMD EPYC, Intel Xeon).", "r²SCAN+rVV10 force constants in VASP, 4 runs (100 atoms): 387 to 879 s each on 16 vCPUs (AMD EPYC).", "r²SCAN+rVV10 elastic constants in VASP, 6 runs (100 atoms): 764 to 1,032 s each on 16 vCPUs (AMD EPYC).", "HSE06 levels in VASP, 4 runs (100 atoms): 126 to 198 s each on 16 vCPUs (AMD EPYC, Intel Xeon).", "r²SCAN optical spectrum in VASP, 4 runs (100 atoms): 409 to 784 s each on 16 vCPUs (AMD EPYC)."]}